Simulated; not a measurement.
{"formula": "Ac2PaNpN6", "space_group": "P2_1/c", "property": "electric field gradients and quadrupole couplings", "method": {"name": "r²SCAN", "program": "dft", "known_error": "In our tests on 74 crystals, 83 quadrupole couplings of various elements lay typically 10% from the measured ones, and within 25% four times in five, though small ones can be far off."}, "notes": ["The gradients are for atoms at rest. Vzz is the tensor's principal value of largest size. A coupling is the size of eQVzz/h, for the isotope's tabulated quadrupole moment Q (Stone, IAEA, INDC(NDS)-0833, 2021). A site's number counts its element's sites in the structure's order.", "Spin–orbit coupling is left out, which can move the gradients at and beside Pa and Np. In our tests it moved some heavy elements' by next to nothing, and Bi's in Bi₂Se₃ by over half.", "We haven't compared a gradient at Ac with measurement, so the known error doesn't cover it.", "The remaining notes are on the crystal's structure and ground state.", "Few compounds of Pa have been made, so a missing competing phase is likelier than usual.", "With spin–orbit coupling a gap in r²SCAN is usually too narrow, so it needn't be nearer the real one than the gap without."], "caution": "Some of these results are doubtful; see the notes after them.", "values": {"sites": {"Ac": {"Vzz_1e21_V_per_m2": -19.9, "asymmetry": 0.05}, "Pa": {"Vzz_1e21_V_per_m2": null}, "Np": {"Vzz_1e21_V_per_m2": null}, "N1": {"Vzz_1e21_V_per_m2": 1.02, "asymmetry": 0.96, "Vzz_axis": "at 84° to its shortest bond (to Np)", "isotope": "14N", "quadrupole_coupling_size_MHz": 0.505, "highest_NQR_line_MHz": 0.5}, "N2": {"Vzz_1e21_V_per_m2": -0.9, "asymmetry": 0.73, "Vzz_axis": "towards a neighbouring Pa", "isotope": "14N", "quadrupole_coupling_size_MHz": 0.445, "highest_NQR_line_MHz": 0.414}, "N3": {"Vzz_1e21_V_per_m2": -1.2, "asymmetry": 0.64, "Vzz_axis": "towards a neighbouring Pa", "isotope": "14N", "quadrupole_coupling_size_MHz": 0.594, "highest_NQR_line_MHz": 0.54}}}, "structure": {"cell": {"a": 6.106, "b": 6.079, "c": 10.529, "beta": 125.3}, "sites": [["Ac", "4e", 0.2562, 0.0222, 0.7505], ["Pa", "2a", 0, 0, 0], ["Np", "2d", 0.5, 0, 0.5], ["N", "4e", 0.1832, 0.0138, 0.2597], ["N", "4e", 0.2753, 0.7104, 0.0394], ["N", "4e", 0.3241, 0.226, 0.0421]], "relaxed_in": "r²SCAN", "starting_structure": "a calculated one from the Alexandria database"}, "ground_state": {"method": "r²SCAN", "program": "dft", "energy_above_hull_meV_per_atom": 24, "magnetic_order": "none"}, "notes_on_the_results": {"notes": ["In 10²¹ V/m², Vzz comes out as +9.27 (asymmetry 1.00) at Pa and +14.0 (asymmetry 0.89) at Np. That isn't given as a value, since the f shell may be partly filled, and this calculation can't be relied on for which of its orbitals are filled.", "By Löwdin's projections, N1's p orbital along the axis of Vzz holds 1.32 electrons, and the two across it 1.30 each on average; N2's p orbital along the axis of Vzz holds 1.28 electrons, and the two across it 1.32 each on average; N3's p orbital along the axis of Vzz holds 1.29 electrons, and the two across it 1.32 each on average. These counts move charge from anions to cations, so they compare only between sites with like neighbours, and to about 0.03 electron. In our tests an imbalance of under 0.2 electron followed the gradient poorly.", "Where the asymmetry is near 1, Vzz's sign and axis say little.", "The remaining notes are on the crystal's structure and ground state.", "In r²SCAN, a gap as narrow as this crystal's is often half the real one, or less.", "Spin–orbit coupling takes the ground state's density of states at the Fermi level from 0.00 to 0.48 per eV per atom."]}, "run_times": {"this_property": ["r²SCAN single point with electric field gradients (20 atoms, 108 k-points): 20 s on 16 vCPUs (AMD EPYC).", "r²SCAN single point (20 atoms, 108 k-points): 39 s on 16 vCPUs (Intel Xeon).", "Together these used 16 vCPU-minutes."]}}